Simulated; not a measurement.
{"material": "amorphous SiO₂/largely crystalline HfO₂ with an oxide layer of Y, at 3.6×10¹⁴ cations/cm²", "family": "thinner and thicker dipole layers between amorphous silica and largely crystalline hafnia", "design": {"dopant": "Y", "codopant": null, "share": 50, "cations": 4}, "added_cations_1e14_per_cm2": {"Y": 3.63}, "method": "Learned potentials made this structure. NEP89 quenched the two films, and PET-MAD relaxed them, and then, with every mass set to 25 u, melted the middle of the stack at 5000 K, held it at 3200 K for 4.5 ps, cooled it to 1400 K in 9 ps and then to 100 K, and relaxed it. r²SCAN at 500 eV (PAW, Γ point, dipole correction) then relaxed it for up to 12 steps, towards 0.12 eV/Å. Atoms tagged 0 stayed where the potentials put them, and those tagged 2 moved as one body. The undoped stacks' and crystalline oxides' values were calculated beforehand in the DFT code, with the same PAW files. A threshold shift is the vacuum step of a blank, which is the same stack with a layer of HfO₂, less this stack's. The blank's layer has as many cations as this one. What HSE06 adds to the blank is taken from a blank with eight. No cell was tested for whether bonds still join the silica to the hafnia.", "check_against_measurements": "At this dose the method failed its check. With La, Al and Y, mean shifts from the blank were 0.165 V off, where predicting no shift gives 0.166, though the three came out in the measured order. From the stack with no layer, which wasn't the check's zero, they were 0.05 V off. The measured values were interpolated or scaled from other doses, and the other elements and quantities are unchecked at this one. Measured with Y alone, in other stacks: −0.14 V for 0.1 nm of its oxide, and −0.22 V for 0.7 nm (Zheng et al., IEEE Transactions on Electron Devices, 2022).", "limits": "There is no silicon channel, gate metal or fixed charge, and the layer was put at the interface by hand. The potentials have no explicit long-range electrostatics. PET-MAD's energies favour large dipoles more than r²SCAN's do, so it probably exaggerates differences between layers. The slab's free faces can set its gap. The melt's height is fixed by an assumed volume for each oxide, which the added thickness mostly repeats.", "note": "This is one small glass. Its step scatters from glass to glass by 0.6 to 1.2 V, depending on the layer, so only the mean of many is a prediction. A state's shares are as the DFT code divides it among the atoms, and another division would give other shares.", "zero_of_the_shifts": "The blank only adds HfO₂ to HfO₂, which should shift nothing, yet its vacuum step lies 0.21 ± 0.05 V from that of the stack with no layer, for an unknown cause. So the zero of these shifts is unsure by about that much, and those from the blank were mostly more negative than the measured ones. This layer's mean shift is negative from the blank and positive from the stack with no layer, so the calculation doesn't show which way it moves a threshold.", "threshold_shift_of_all_cells_V": {"mean": -0.165, "standard_error": 0.071, "cells": 128, "mean_from_the_stack_with_no_layer": 0.048}, "r2SCAN": {"vacuum_step_hafnia_less_silica_eV": -1.122, "slab_gap_eV": 4.592, "highest_filled_state_shares": {"O": 0.95, "Si": 0.0, "Hf": 0.05, "Y": 0.0}, "lowest_empty_state_shares": {"O": 0.43, "Si": 0.01, "Hf": 0.52, "Y": 0.04}, "threshold_shift_V": 0.444, "largest_force_left_eV_per_angstrom": 0.129, "dopants": {"Y": {"effective_coordination_number": 4.58, "oxygen_bond_angstrom": 2.211, "share_of_its_oxygens_on_Si": 0.59, "share_of_its_oxygens_on_Hf": 0.65}}, "Si_O_Si_bridges": 44, "oxygens_on_one_Si": 8, "O_O_bonds": 0}, "structure_from_the_learned_potentials": {"cell_angstrom": [10.5, 10.5, 28.0], "elements": "O Si O Si O O O O O O Si O Si O O O O Si O Si O O O Si O O Si O O O O Si Si Si O O Si O Si O O O O O O O Si Si Si O Si O Si Si O Si O O O O Si O Si Si O O O O O O Si O O Hf O O O O O O O Hf O O Hf O O Hf Hf Hf Hf O O O O O Hf O O O O O Hf O Hf Hf Hf O Hf O Hf Hf O O O Hf O Hf Hf O O O O Hf O O O O O O Hf O O Hf O O Hf O O Hf Hf O O O O O Y O O Y O Y Y O", "tags": "1000110001011011010110111001100111110001110011100010011110000100000001001121121222111222111222112121122121211221121121122122122221122211211222111111111111", "positions_angstrom": [[0.85, 3.549, 10.225], [8.499, 0.38, 6.618], [6.005, 5.307, 8.21], [9.253, 5.872, 7.153], [6.339, 0.908, 9.963], [7.353, 4.432, 9.792], [2.183, 1.842, 8.399], [8.112, 10.235, 8.061], [0.698, 2.908, 6.479], [5.6, 5.422, 12.543], [9.8, 2.844, 7.326], [9.576, 5.451, 10.666], [1.016, 2.092, 9.519], [5.594, 0.103, 7.592], [3.409, 4.068, 12.759], [1.484, 2.338, 13.164], [1.512, 9.627, 8.068], [6.626, 8.37, 10.8], [10.091, 1.973, 8.662], [8.267, 5.871, 9.805], [4.724, 3.975, 10.34], [7.318, 10.379, 5.606], [6.371, 8.87, 9.303], [4.365, 4.876, 11.702], [7.342, 9.626, 11.607], [7.854, 5.862, 6.321], [1.434, 7.113, 6.304], [0.133, 0.1, 12.648], [2.852, 8.392, 10.077], [1.994, 0.681, 6.038], [9.397, 4.352, 7.692], [2.932, 9.42, 13.981], [1.446, 0.92, 12.326], [1.886, 3.889, 13.327], [1.578, 9.247, 14.935], [5.169, 8.154, 11.495], [5.011, 2.874, 6.403], [5.503, 6.865, 6.103], [4.252, 7.87, 6.111], [7.503, 7.012, 10.712], [8.061, 9.3, 15.105], [1.48, 1.114, 10.715], [9.069, 6.907, 8.417], [4.816, 9.271, 5.395], [3.02, 8.038, 12.962], [3.478, 6.142, 11.165], [8.324, 2.643, 13.094], [2.5, 8.381, 8.459], [2.096, 2.129, 6.794], [8.59, 2.023, 6.596], [3.606, 7.734, 11.385], [5.71, 4.23, 5.822], [5.738, 3.947, 9.087], [10.437, 4.287, 11.36], [9.596, 3.264, 12.29], [6.668, 0.684, 11.551], [0.993, 4.92, 12.421], [1.685, 7.072, 7.923], [0.053, 6.23, 6.185], [9.991, 10.393, 6.312], [1.025, 9.971, 6.538], [7.687, 3.827, 13.997], [6.66, 10.376, 8.774], [6.28, 5.552, 6.609], [3.852, 8.416, 7.578], [5.303, 1.534, 5.521], [3.381, 3.003, 6.369], [5.571, 2.79, 7.948], [1.128, 8.597, 5.709], [7.571, 1.988, 11.814], [5.718, 0.02, 5.969], [2.946, 6.941, 5.618], [2.939, 2.869, 16.907], [8.25, 4.03, 17.317], [6.43, 9.145, 20.785], [6.406, 3.034, 16.927], [4.758, 5.271, 18.771], [6.428, 3.898, 20.786], [1.154, 2.549, 18.66], [8.181, 3.572, 22.597], [8.18, 8.823, 22.598], [4.678, 5.012, 21.08], [2.916, 0.026, 17.064], [1.12, 0.007, 18.899], [9.932, 1.4, 18.413], [9.929, 9.146, 20.782], [1.187, 1.13, 22.545], [8.179, 10.261, 21.072], [1.128, 3.997, 17.188], [2.92, 1.453, 18.476], [8.209, 9.171, 17.179], [9.932, 1.171, 20.591], [4.681, 1.13, 22.544], [2.926, 3.899, 20.787], [8.404, 1.379, 14.147], [10.07, 0.098, 16.803], [4.681, 10.26, 21.073], [4.715, 0.007, 18.916], [1.177, 3.57, 22.605], [8.202, 7.749, 18.683], [6.956, 5.581, 16.738], [6.43, 6.422, 20.595], [2.929, 7.676, 22.177], [8.196, 5.232, 18.956], [2.929, 2.423, 22.172], [4.596, 4.022, 17.154], [9.93, 2.425, 22.173], [9.979, 8.108, 16.916], [1.249, 9.253, 17.2], [1.175, 8.823, 22.599], [1.179, 5.01, 21.079], [9.975, 6.666, 18.459], [6.206, 0.248, 16.8], [2.932, 1.176, 20.585], [8.174, 0.007, 18.774], [2.934, 6.7, 18.534], [4.675, 3.57, 22.6], [6.472, 6.693, 18.407], [4.62, 9.286, 17.233], [9.932, 3.895, 20.786], [8.172, 1.133, 22.542], [1.146, 5.24, 18.934], [1.186, 6.382, 22.549], [1.178, 10.262, 21.072], [2.969, 7.925, 16.782], [2.934, 6.426, 20.592], [2.928, 9.15, 20.79], [9.929, 6.422, 20.595], [8.181, 6.382, 22.55], [9.909, 2.824, 16.854], [6.385, 1.481, 18.439], [6.428, 1.172, 20.586], [4.681, 8.82, 22.598], [6.43, 7.674, 22.177], [4.677, 5.145, 15.365], [8.178, 2.523, 18.708], [9.93, 7.678, 22.174], [2.745, 5.392, 17.027], [1.237, 7.817, 18.69], [6.427, 2.425, 22.17], [8.181, 5.012, 21.077], [4.68, 6.379, 22.554], [6.382, 8.191, 16.949], [4.663, 2.542, 18.707], [1.718, 4.455, 14.85], [5.572, 0.65, 12.701], [2.926, 6.304, 15.062], [9.96, 5.313, 16.964], [4.324, 9.436, 14.886], [6.567, 5.499, 14.413], [4.656, 7.808, 18.697], [6.389, 0.103, 14.577], [9.891, 10.324, 14.552], [2.754, 0.13, 12.926]]}, "structure_after_r2SCAN": {"cell_angstrom": [10.5, 10.5, 28.0], "elements": "O Si O Si O O O O O O Si O Si O O O O Si O Si O O O Si O O Si O O O O Si Si Si O O Si O Si O O O O O O O Si Si Si O Si O Si Si O Si O O O O Si O Si Si O O O O O O Si O O Hf O O O O O O O Hf O O Hf O O Hf Hf Hf Hf O O O O O Hf O O O O O Hf O Hf Hf Hf O Hf O Hf Hf O O O Hf O Hf Hf O O O O Hf O O O O O O Hf O O Hf O O Hf O O Hf Hf O O O O O Y O O Y O Y Y O", "tags": "1000110001011011010110111001100111110001110011100010011110000100000001001121121222111222111222112121122121211221121121122122122221122211211222111111111111", "positions_angstrom": [[0.875, 3.365, 10.285], [8.499, 0.38, 6.618], [6.005, 5.307, 8.21], [9.253, 5.872, 7.153], [6.356, 0.936, 9.942], [7.318, 4.459, 9.81], [2.183, 1.842, 8.399], [8.112, 10.235, 8.061], [0.698, 2.908, 6.479], [5.59, 5.241, 12.523], [9.8, 2.844, 7.326], [9.56, 5.32, 10.664], [1.007, 1.961, 9.49], [5.594, 0.103, 7.592], [3.324, 3.959, 12.623], [1.563, 1.903, 12.798], [1.512, 9.627, 8.068], [6.623, 8.363, 10.828], [10.091, 1.973, 8.662], [8.275, 5.865, 9.818], [4.765, 3.733, 10.334], [7.318, 10.379, 5.606], [6.376, 8.888, 9.341], [4.402, 4.696, 11.618], [7.187, 9.67, 11.71], [7.854, 5.862, 6.321], [1.434, 7.113, 6.304], [0.122, -0.324, 12.313], [2.866, 8.289, 10.05], [1.994, 0.681, 6.038], [9.397, 4.352, 7.692], [2.88, 8.934, 13.716], [1.458, 0.458, 12.036], [1.827, 3.439, 13.079], [1.509, 8.815, 14.603], [5.168, 8.021, 11.475], [5.011, 2.874, 6.403], [5.503, 6.865, 6.103], [4.252, 7.87, 6.111], [7.574, 7.05, 10.731], [8.082, 8.655, 14.587], [1.46, 0.78, 10.461], [9.069, 6.907, 8.417], [4.816, 9.271, 5.395], [2.964, 7.542, 12.765], [3.639, 5.931, 10.869], [8.289, 2.421, 13.122], [2.5, 8.381, 8.459], [2.096, 2.129, 6.794], [8.59, 2.023, 6.596], [3.643, 7.493, 11.244], [5.71, 4.23, 5.822], [5.738, 3.947, 9.087], [10.346, 4.082, 11.329], [9.5, 2.974, 12.162], [6.461, 0.772, 11.552], [0.891, 4.629, 12.443], [1.685, 7.072, 7.923], [0.053, 6.23, 6.185], [9.991, 10.393, 6.312], [1.025, 9.971, 6.538], [7.994, 3.54, 14.283], [6.66, 10.376, 8.774], [6.28, 5.552, 6.609], [3.852, 8.416, 7.578], [5.303, 1.534, 5.521], [3.381, 3.003, 6.369], [5.571, 2.79, 7.948], [1.128, 8.597, 5.709], [7.195, 2.159, 11.946], [5.718, 0.02, 5.969], [2.946, 6.941, 5.618], [3.045, 2.069, 16.436], [8.307, 3.163, 16.684], [6.483, 8.311, 20.288], [6.429, 2.074, 16.381], [4.802, 4.457, 18.364], [6.481, 3.064, 20.29], [1.226, 1.74, 18.186], [8.234, 2.738, 22.1], [8.233, 7.989, 22.101], [4.731, 4.178, 20.583], [2.962, -0.807, 16.676], [1.133, -0.802, 18.421], [9.992, 0.613, 17.952], [9.982, 8.312, 20.285], [1.24, 0.296, 22.048], [8.232, 9.427, 20.575], [1.204, 3.209, 16.72], [2.999, 0.677, 18.005], [8.205, 8.38, 16.675], [9.985, 0.337, 20.094], [4.734, 0.296, 22.047], [2.979, 3.065, 20.29], [8.359, 0.97, 13.876], [10.005, -0.734, 16.399], [4.733, 9.426, 20.576], [4.8, -0.808, 18.424], [1.23, 2.736, 22.108], [8.174, 6.957, 18.158], [6.831, 4.618, 16.474], [6.482, 5.588, 20.098], [2.982, 6.842, 21.68], [8.297, 4.402, 18.447], [2.981, 1.589, 21.675], [4.714, 3.22, 16.714], [9.982, 1.591, 21.676], [9.968, 7.28, 16.424], [1.224, 8.468, 16.751], [1.228, 7.989, 22.102], [1.232, 4.176, 20.582], [9.965, 5.824, 17.961], [6.345, -0.701, 16.381], [2.984, 0.342, 20.088], [8.202, -0.817, 18.324], [2.958, 5.915, 18.062], [4.728, 2.736, 22.104], [6.477, 5.87, 17.988], [4.662, 8.488, 16.738], [9.985, 3.061, 20.289], [8.225, 0.299, 22.045], [1.185, 4.447, 18.443], [1.238, 5.548, 22.052], [1.231, 9.428, 20.575], [2.986, 7.147, 16.249], [2.987, 5.592, 20.096], [2.98, 8.316, 20.293], [9.982, 5.588, 20.098], [8.234, 5.548, 22.053], [10.035, 1.972, 16.32], [6.458, 0.647, 17.962], [6.48, 0.338, 20.089], [4.733, 7.985, 22.101], [6.483, 6.84, 21.68], [4.801, 4.457, 15.01], [8.243, 1.72, 18.142], [9.982, 6.844, 21.677], [2.871, 4.582, 16.619], [1.255, 7.001, 18.185], [6.48, 1.59, 21.673], [8.234, 4.178, 20.58], [4.732, 5.545, 22.057], [6.387, 7.194, 16.224], [4.75, 1.737, 18.264], [1.692, 3.753, 14.646], [5.317, 0.598, 12.626], [3.049, 5.542, 14.655], [9.99, 4.487, 16.469], [4.323, 8.927, 14.523], [6.661, 5.306, 14.409], [4.708, 7.017, 18.176], [6.358, -0.505, 14.153], [9.827, 9.849, 14.178], [2.733, -0.388, 12.61]]}, "run_times": ["melt and quench of 2 cells with the learned potential PET-MAD, 64 runs (154 atoms): 2,004 to 4,438 s each on 4 vCPUs (AMD EPYC, Intel Xeon).", "r²SCAN relaxation, 128 runs (154 atoms): 98 to 738 s each on 16 vCPUs (AMD EPYC, Intel Xeon).", "HSE06 single point, 4 runs (154 atoms): 364 to 607 s each on 16 vCPUs (AMD EPYC)."]}